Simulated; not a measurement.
{"film": "Rh", "face": "Rh(111)", "precursor": "RhF6", "co_reactants": ["HCOOH"], "about": "A calculated cycle of thermal atomic layer deposition (ALD), in growth on one face of the film itself, so it says nothing of nucleation on another material. Its values are calculated, and use a measurement only where they say so. The precursor and the process may never have been tried, and volatility wasn't calculated. * marks an adsorbed species, (g) a gas and (s) a solid. Formulas show which atoms are joined, and no multiple bonds.", "caveat": "In rev-vdW-DF2's tests of this slab with Cl, CO and an adatom, a finer k-mesh than the energies' moved an energy of adsorption by up to 0.01 eV (0.6%), a wider cell (where the site was the same) by 0.04 eV (2.1%), and more held layers by 0.06 eV (3.0%), where the percentages are of those energies' mean size. The clean slab has no moment in rev-vdW-DF2, but r²SCAN+rVV10 has a magnetic state that is 3 meV an atom lower, which isn't used.", "series": ["Thermal ALD on Rh(111) with HCOOH, in which the metal's precursor changes", "Thermal ALD on Rh(111) from RhF6, in which the co-reactant changes", "Thermal ALD from RhF6 and HCOOH, in which the film or its face changes"], "conditions": "RhF6 at 10 Pa for 2 s, then HCOOH at 100 Pa for 10 s, each followed by 5 s in vacuum.", "method": {"slab": "The slab was cut from the crystal at rev-vdW-DF2's lattice (a = 3.811 Å), and is 6.6 Å thick, with its lowest 50% of atoms held.", "dft": "Plane-wave PAW DFT in our DFT code. Each adsorbed fragment and each step was calculated alone on a slab about 11 to 14 Å wide. Learned potentials proposed poses and paths, and rev-vdW-DF2 gave the structures and the adsorbates' harmonic vibrations. r²SCAN+rVV10, optB88-vdW and RPBE are single points on those. optB88-vdW is close kin to rev-vdW-DF2, so their agreement shows little. RPBE has no dispersion, and can leave a molecule unbound on those structures, which acts as a false barrier to its landing, so its kinetics means little for bulky precursors. r²SCAN+rVV10 would make this slab a magnet, so for states with a moment it ran without spin, and rev-vdW-DF2's change with spin was added. ", "network": "The steps were listed by rule: the loss of each ligand, the scissions of small fragments, chosen transfers of H and of ligands, and the ways to volatile products. A step outside that list may be faster. A metal complex or silane that any of our cycles doses is taken only in the pose in which it lands, even where a step makes it on the face. Some have a form that is lower by 0.2 to about 2 eV, so such a step can be far too slow. No step here joins C* to C2*, which can matter. ", "rates": "Harmonic transition-state theory, on the adsorbates' own modes less a saddle's lowest, with those under 50 cm⁻¹ raised to that, and ideal gases with their full entropy. There's no tunnelling, and equivalent paths count once. Diffusion and a molecule's landing in its adsorbed state are assumed to have no barrier. An atom joins or leaves a solid, with no barrier, as a bare adatom. On a flat face a lone one usually lies well above the solid, so the last ligand may leave more easily at a real step or island. A metal atom can also do so with one of the face's O, as at a kink, and in a further run with one halogen. Either can give etching, which may or may not be real. Where DFT's layers of a compound film's own elements, or of Al or Zn, gather into islands, atoms also pass straight between those and the solids, which can speed etching as well as growth, though a step's values are a lone adatom's. Other atoms first have to leave theirs.", "simulation": "Our own mean-field rate equations, with 15 sites a nm² and nothing fitted to measurements, ran from the clean face for up to 100 cycles. Residues can go on building up for thousands, so even a growth that isn't marked as still changing may later fall, or stop. By-products never return, one with a metal, Si or B but no C or H leaves no faster than its vapour pressure in that functional allows (where it isn't also a reactant, and the calculated solids and 100 Pa of O2 can make it up; RPBE's is often many powers of ten above the others', and can give false etching), and the face keeps its structure. In a cycle, residues stay on top and block the face, and a solid that their chemical potentials favour is only noted. The precursor was also run by itself, on the steps that all its cycles on this face share, and once more with its metal's carbides, nitrides, oxides and phosphides free to grow and one atomic layer of the film within reach. Any carbon of its own can also become graphite, with no barrier, in a third such run, and in no other. In those three its own O, and its N except on a nitride, are crowded as its other fragments are. No other solid has a surface of its own, so the model can miss the growth of an oxide that ends a real window. The cycles ended sooner only where they repeated exactly, or were very slow to integrate. Any others are marked as still changing if their deposit varied by over 5% plus 0.005 atoms a nm² in the last 30, unless they swing. A swing's mean can depend on the time steps. Bare foreign adatoms that are under 1e-20 a site name no solid, unless the face also holds islands of them, or bare carbon chains.", "crowding": "A fragment's binding weakens as in DFT's layers of it, or of one with the same two or more atoms other than H, and steeply beyond the densest, which a small cell can make too sharp for a large ligand. Any other, and NH3, is raised by the layer's spreading pressure times its van der Waals footprint, and if it's volatile by at most its binding. Any attraction in DFT's layers is left out, unless single atoms gather into islands. A gas with a calculated vapour pressure counts as volatile above 1e-4 Pa, a sharp switch that can itself start or stop the growth. Only this cycle's own layers lend their curves, so another cycle on this face may crowd the same fragment differently. A molecule that may lie on top of the layer takes almost no room, so one that evaporates slowly can pile up past a layer. A metal complex's saddle is raised as its reactants are, and any other by the mean of its two sides. There are no hydrogen bonds between unlike species, so NH3 and H2O are hindered too much. In 5678 of our rev-vdW-DF2 calculations of a fragment or a saddle in a layer of another, made after this rule was chosen, the mean rise was 0.52 eV, and 0.80 eV by this rule, whose mean error was 0.50 eV (77% of the rises' mean size). 40% of those layers were of O, CO, Cl or F, and 75% on pure metals. A full layer can jam, since a step's products need their whole size in it, which can give a false lack of growth. Growth can be very sensitive to those sizes: making one residue 7% smaller cut one cycle's a hundredfold, and giving fragments that differ only in H their own sizes, in place of one, moved some onsets by over 200 K, in several functionals alike. The model also assumes that H crowds only H, that bare metal atoms crowd only each other, that a co-reactant's own O, N, halogen, Si, B, Al or Zn species crowd only each other (but for O beside a halide or oxide precursor), and that all the rest crowd each other. In DFT's layers those groups do crowd each other. The assumption stands in for a real layer's defects and for reactions on top of it, so the groups' amounts can add up to more than a real face holds. One further run has a single group."}, "checks_against_measurements": ["This model missed our pass mark against published processes (70% of each outcome right, and temperatures within 50 K, better than guessing their median and 75% in order). So did an earlier version, whose cases guided its changes. It ran at its own doses, on flat faces, and is fitted to no case, but wasn't built blind to any. Growth counted, self-limited or not, at any temperature that the paper tried, unless one foreign solid stayed favoured. The figures are rev-vdW-DF2's. Its new cases are too few for a pass. Of 6 processes that grew the metal, it grew it in 3, but all of those are just old cases with one more dose. In 6 that grew an oxide or a nitride, it grew no metal, but nothing else either. For 7 precursors, its temperatures of decomposition were a mean 219 K from the published ones (42% of the absolute temperature; +162 K with its sign), or 120 K (23%; +40 K) if their carbon can become graphite, against 85 K for guessing their median. Many of the published ones are only upper bounds, and one is disputed. On the old cases, which are no test of the changes, it grew the metal in 19 of the 24 that did (RPBE in 4, and rev-vdW-DF2 in 2 if every adsorbate crowds every other), and wrongly in 3 of the 11 that didn't. It was off by 78 K (16%; +58 K) in 18 lowest reported temperatures of growth, against 47 K for guessing, and by 267 K (50%; +255 K) in 8 of decomposition, or 126 K (24%; +37 K) with graphite, against 86 K. Temperatures outside 50 to 650 °C count as those ends, and without graphite 9 of the 15 precursors didn't decompose below 650 °C. Most of the processes that grew the metal burn the ligands of Ru, Rh or Ir, and none confirms the model's growth from a chloride, or of a silicide or an aluminide.", "Against the tabulated enthalpies of 26 whole reactions of 12 precursors (halides, carbonyls and RuO₄), for each molecule of precursor, the mean absolute error was 1.57 eV (47% of the mean size) in rev-vdW-DF2, 1.59 (47%) in r²SCAN+rVV10, 1.94 (57%) in optB88-vdW and 1.76 (52%) in RPBE. Every one was too far uphill in every method, so the methods' spread doesn't show this error. VASP repeated three of them in all but RPBE, and was a further 0.05 to 0.36 eV uphill (2% to 13% of the error). In rev-vdW-DF2, 93 differences between them of over 0.3 eV (5.1 on average) were 15% off, and 95% had the right sign. So rev-vdW-DF2 missed our pass mark (0.5 eV and 15%). For 3 that burn two precursors' ligands, the mean absolute error was 5.53 eV (8.9% of the mean size) in rev-vdW-DF2, 4.46 (7.1%) in r²SCAN+rVV10, 5.67 (9.1%) in optB88-vdW and 4.88 (7.8%) in RPBE. So rev-vdW-DF2 missed our pass mark (the same).", "Against 15 barriers of small molecules on Ru, Rh, Ir and NiAl, derived from measurements (three are those of functionals that match molecular beams, one of them RPBE), the mean absolute error was 0.41 eV (46% of the mean size) in rev-vdW-DF2, 0.50 (55%) in r²SCAN+rVV10, 0.35 (39%) in optB88-vdW and 0.16 (18%) in RPBE. On average rev-vdW-DF2 put the 7 from the gas 0.56 eV (77%) too low, the 5 splittings on the surface 0.29 eV (31%) too low and the 3 recombinations 0.28 eV (22%) too high. In rev-vdW-DF2, 29 differences between them of over 0.2 eV (0.87 on average) were 58% off, and 86% had the right sign. So rev-vdW-DF2 missed our pass mark (0.2 eV and 25%, with differences under 50% off and 85% right in sign). RPBE met it. Trends between faces are barely tested. No measured case had a halogen, a precursor or a large ligand, or was on Mo or a silicide.", "Against 9 binding energies of H, O and small molecules on Ru, Rh and Ir, derived from measurements, the mean absolute error was 0.33 eV (29% of the mean size) in rev-vdW-DF2, 0.49 (43%) in r²SCAN+rVV10, 0.33 (29%) in optB88-vdW and 0.29 (25%) in RPBE. In rev-vdW-DF2, all of them were too strong. RPBE's error is mostly that of NH₃ and two alkanes, which it binds too weakly or not at all. In rev-vdW-DF2, 7 differences between them of over 0.2 eV (0.61 on average) were 25% off, and 100% had the right sign. So rev-vdW-DF2 missed our pass mark (0.2 eV and 25%, with differences under 50% off and 85% right in sign). Trends between faces are barely tested. No measured case had a halogen, a precursor or a large ligand, or was on Mo or a compound."], "this_network": {"fragments": 45, "steps": {"with a saddle": 72, "with no saddle on their lowest proposed path": 1, "with an estimated top": 1, "dropped, since a fragment of theirs falls apart by itself": 1, "left out for want of a value": 1}, "layers": 12, "left_out": ["RhF6* + H* → RhF5* + HF*"]}, "how_steps_are_given": "Each functional's list is the reaction energy and the barrier (electronic, in eV), and log10 of the rate constant per second at 200, 300 and 400 °C. All are for the bare face, and count from reactants that lie apart, so crowding changes them. A rate is the constant times each reactant's coverage, and a landing's is for one site at its dose's pressure. The bonds and the prefactor are rev-vdW-DF2's, and the prefactor goes with the electronic barrier at 300 °C. The lists of fastest steps rank only scissions, chosen transfers and desorption, and not additions or most other reverse steps, which may be faster.", "cycle": {"simulation": "rev-vdW-DF2's at 350 °C", "outcome": "self-limited growth", "its last cycle's balance for each Rh atom, to two figures, without traces but with side reactions, which an endless supply of gas can make huge": "11 RhF6(g) + 1e+06 HCOOH(g) → Rh(s) + 2.1 RhF5(g) + 7.5 RhF4(g) + 1e+06 CO2(g) + 7600 CO(g) + 0.77 F2(g) + 1e+06 H2(g) + 7600 H2O(g) + 22 HF(g)", "doubt": "For its gases to leave at 350 °C, the model's crowding has to weaken their binding: RhF4's by at least 1.6 eV, RhF5's by at least 2.3 eV and F2's by at least 3.2 eV. On a real face they may stay, or react in another way.", "route": "One closed route along that cycle's net flows, for one unit of Rh. Others run beside it, so its net reaction needn't be the balance.", "net": {"reaction": "RhF6(g) + 3 HCOOH(g) → Rh(s) + 3 CO2(g) + 6 HF(g)", "electronic energy, and free energy at 200, 300 and 400 °C with each gas at 1 bar, in eV": {"rev-vdW-DF2": [-7.25, -10.59, -11.24, -11.9], "r²SCAN+rVV10": [-7.09, -10.43, -11.08, -11.74], "optB88-vdW": [-7.04, -10.38, -11.04, -11.69], "RPBE": [-7.7, -11.04, -11.7, -12.36]}, "agreement": "The functionals agree on the sign at 300 °C, where they differ by up to 0.66 eV, or 6% of its mean size.", "by_other_methods": {"about": "Enthalpy at 298 K, partly from measurement. The gases and the solid's free atoms are in each method, in Gaussians, with rev-vdW-DF2's vibrations. The atoms condense by their elements' measured enthalpies of sublimation (CRC Handbook, 2000), and a compound forms from its elements in rev-vdW-DF2. It has no spin–orbit coupling, whose lowering of a heavy atom would put deposition further downhill. No rate or simulation uses it. Against the tabulated enthalpies of 12 reductions of gaseous halides and oxides by H₂, the mean absolute error was 0.46 eV (20% of the mean size) in ωB97M-V, 0.55 (23%) in ωB97M(2) and 0.35 (15%) in CCSD(T). So ωB97M-V missed our pass mark (0.5 eV and 15%). On the 26 reactions by which the slabs' methods were checked, the mean absolute error was 0.72 eV (21% of the mean size) in ωB97M-V, 0.85 (25%) in ωB97M(2) and 0.32 (9.4%) in CCSD(T). On the 3 that burn ligands, the mean absolute error was 1.68 eV (2.7% of the mean size) in ωB97M-V, 1.68 (2.7%) in ωB97M(2) and 0.32 (2.1%) in CCSD(T) (on the 1 that gave a value). No scored case had Rh or Ir.", "enthalpy_at_25_°C_eV": {"CCSD(T)": -11.13, "ωB97M-V": -10.77, "ωB97M(2)": -10.19}}}, "doses": [{"dose": "RhF6", "sum": "RhF6(g) → Rh(s) + 6 F*", "steps": [{"step": "RhF6(g) → RhF6*", "rev-vdW-DF2": [-4.08, 0.0, 3.7, 3.7, 3.7], "r²SCAN+rVV10": [-4.72, 0.0, 3.7, 3.7, 3.7], "optB88-vdW": [-4.31, 0.0, 3.7, 3.7, 3.7], "RPBE": [-3.06, 0.0, 3.7, 3.7, 3.7]}, {"step": "RhF6* → RhF5* + F*", "rev-vdW-DF2": [-1.2, 0.32, 9.7, 10.2, 10.6], "r²SCAN+rVV10": [-1.62, 0.07, 12.3, 12.4, 12.4], "optB88-vdW": [-1.16, 0.3, 9.9, 10.4, 10.8], "RPBE": [-0.67, 0.77, 4.9, 6.2, 7.2], "bonds_at_the_saddle": "Rh–F 2.43 Å", "log10_prefactor": 13.0}, {"step": "RhF5* → RhF4* + F*", "rev-vdW-DF2": [-0.68, 0.43, 9.1, 9.8, 10.4], "r²SCAN+rVV10": [-0.82, 0.48, 8.5, 9.4, 10.0], "optB88-vdW": [-0.74, 0.42, 9.2, 10.0, 10.5], "RPBE": [-0.53, 0.44, 9.0, 9.8, 10.4], "bonds_at_the_saddle": "Rh–F 2.49 Å", "log10_prefactor": 13.7}, {"step": "RhF4* → RhF3* + F*", "rev-vdW-DF2": [0.14, 0.63, 6.8, 7.9, 8.7], "r²SCAN+rVV10": [0.33, 0.85, 4.5, 6.0, 7.1], "optB88-vdW": [0.23, 0.69, 6.1, 7.4, 8.3], "RPBE": [0.0, 0.45, 8.6, 9.5, 10.1], "bonds_at_the_saddle": "Rh–F 2.50 Å", "log10_prefactor": 13.5}, {"step": "RhF3* → RhF2* + F*", "rev-vdW-DF2": [-0.05, 0.5, 7.3, 8.3, 8.9], "r²SCAN+rVV10": [-0.18, 0.47, 7.7, 8.5, 9.1], "optB88-vdW": [-0.08, 0.46, 7.8, 8.6, 9.2], "RPBE": [0.1, 0.57, 6.6, 7.6, 8.4], "bonds_at_the_saddle": "Rh–F 1.99 Å", "log10_prefactor": 12.6}, {"step": "RhF2* → RhF* + F*", "note": "Its lowest proposed path had no saddle. Any further barrier is the height of a pose on that path over the lowest one.", "rev-vdW-DF2": [0.21, 0.4, 9.6, 10.4, 10.9], "r²SCAN+rVV10": [0.34, 0.61, 7.4, 8.5, 9.3], "optB88-vdW": [0.28, 0.46, 9.0, 9.9, 10.4], "RPBE": [0.1, 0.21, 11.7, 12.0, 12.3], "log10_prefactor": 13.9}, {"step": "RhF* → Rh* + F*", "rev-vdW-DF2": [0.64, 0.75, 4.7, 6.1, 7.0], "r²SCAN+rVV10": [0.53, 0.7, 5.2, 6.5, 7.4], "optB88-vdW": [0.6, 0.69, 5.3, 6.6, 7.5], "RPBE": [0.81, 0.83, 3.8, 5.3, 6.4], "bonds_at_the_saddle": "Rh–F 3.62 Å", "log10_prefactor": 12.7}, {"step": "Rh* → Rh(s)", "reaction_energy_eV": {"rev-vdW-DF2": -1.55, "r²SCAN+rVV10": -1.62, "optB88-vdW": -1.47, "RPBE": -1.36}}]}, {"dose": "HCOOH", "sum": "3 HCOOH(g) + 6 F* → 3 CO2(g) + 6 HF(g)", "steps": [{"step": "HCOOH(g) → HCOOH*", "times": "3", "rev-vdW-DF2": [-0.74, 0.0, 5.1, 5.0, 5.0], "r²SCAN+rVV10": [-0.93, 0.0, 5.1, 5.0, 5.0], "optB88-vdW": [-0.77, 0.0, 5.1, 5.0, 5.0], "RPBE": [-0.09, 0.0, 2.2, 2.2, 2.2]}, {"step": "HCOOH* + F* → HCOO* + HF*", "times": "3", "rev-vdW-DF2": [-0.41, 0.0, 13.0, 13.1, 13.1], "r²SCAN+rVV10": [-0.32, 0.0, 13.0, 13.1, 13.1], "optB88-vdW": [-0.41, 0.0, 13.0, 13.1, 13.1], "RPBE": [-0.55, 0.0, 13.0, 13.1, 13.1], "bonds_at_the_saddle": "O–H 1.28 Å, H–F 1.09 Å", "log10_prefactor": 13.1}, {"step": "HCOO* → CO2* + H*", "times": "3", "rev-vdW-DF2": [0.16, 0.89, 5.1, 6.5, 7.5], "r²SCAN+rVV10": [0.25, 0.8, 6.0, 7.2, 8.1], "optB88-vdW": [0.2, 1.0, 3.9, 5.5, 6.7], "RPBE": [-0.25, 1.02, 3.7, 5.4, 6.5], "bonds_at_the_saddle": "C–H 1.42 Å", "log10_prefactor": 14.3}, {"step": "CO2* → CO2(g)", "times": "3", "rev-vdW-DF2": [0.17, 0.17, 12.3, 12.4, 12.5], "r²SCAN+rVV10": [0.27, 0.27, 11.3, 11.6, 11.8], "optB88-vdW": [0.23, 0.23, 11.7, 11.9, 12.1], "RPBE": [-0.11, 0.0, 13.0, 13.1, 13.1], "log10_prefactor": 14.0}, {"step": "F* + H* → HF*", "times": "3", "rev-vdW-DF2": [0.21, 0.78, 6.0, 7.4, 8.3], "r²SCAN+rVV10": [0.47, 0.97, 3.9, 5.6, 6.9], "optB88-vdW": [0.2, 0.79, 5.9, 7.3, 8.3], "RPBE": [-0.13, 0.68, 7.0, 8.2, 9.0], "bonds_at_the_saddle": "F–H 1.39 Å", "log10_prefactor": 14.2}, {"step": "HF* → HF(g)", "times": "6", "rev-vdW-DF2": [0.19, 0.19, 11.6, 11.8, 12.0], "r²SCAN+rVV10": [0.25, 0.25, 11.0, 11.3, 11.5], "optB88-vdW": [0.21, 0.21, 11.4, 11.6, 11.8], "RPBE": [0.05, 0.05, 13.0, 13.0, 13.0], "log10_prefactor": 13.5}]}]}, "competing_reactions": {"fastest_steps_of_each_reactant_and_ligand": {"RhF6*": [{"step": "RhF6* → RhF5* + F*", "values": "as above"}, {"step": "RhF6* → RhF6(g)", "rev-vdW-DF2": [4.08, 4.08, -26.9, -19.5, -14.4], "r²SCAN+rVV10": [4.72, 4.72, -33.8, -25.2, -19.2], "optB88-vdW": [4.31, 4.31, -29.3, -21.5, -16.0], "RPBE": [3.06, 3.06, -16.1, -10.6, -6.7], "log10_prefactor": 16.3}], "HCOOH*": [{"step": "HCOOH* + F* → HCOO* + HF*", "values": "as above"}, {"step": "HCOOH* → HCOO* + H*", "rev-vdW-DF2": [-0.62, 0.4, 10.5, 11.0, 11.3], "r²SCAN+rVV10": [-0.79, 0.4, 10.6, 11.0, 11.3], "optB88-vdW": [-0.61, 0.41, 10.4, 10.9, 11.2], "RPBE": [-0.42, 0.46, 9.9, 10.4, 10.9], "bonds_at_the_saddle": "O–H 1.58 Å", "log10_prefactor": 14.5}, {"step": "HCOOH* → HCOOH(g)", "rev-vdW-DF2": [0.74, 0.74, 9.0, 10.2, 11.1], "r²SCAN+rVV10": [0.93, 0.93, 6.9, 8.5, 9.6], "optB88-vdW": [0.77, 0.77, 8.6, 9.9, 10.8], "RPBE": [0.09, 0.09, 13.0, 13.1, 13.1], "log10_prefactor": 16.7}]}, "the_precursor_alone": {"about": "One dose and purge of the precursor on the clean face at 400 °C, in rev-vdW-DF2's simulation.", "gases_given_off_less_taken_up_per_nm2": {"RhF6(g)": -11, "RhF5(g)": 5.4, "RhF4(g)": 4.5, "F2(g)": 2.7, "F(g)": 0.16}, "left_on_each_nm2": {"F*": 14}, "doubt": "For its gases to leave at 400 °C, the model's crowding has to weaken their binding: RhF5's by at least 2.1 eV, RhF4's by at least 1.4 eV and F2's by at least 3.0 eV. On a real face they may stay, or react in another way.", "one_of_its_routes": "RhF6(g) → RhF5(g) + F*", "steps": [{"step": "RhF6(g) → RhF6*", "values": "as above"}, {"step": "RhF6* → RhF5* + F*", "values": "as above"}, {"step": "RhF5* → RhF5(g)", "rev-vdW-DF2": [4.71, 4.71, -31.2, -22.6, -16.6], "r²SCAN+rVV10": [5.53, 5.53, -40.0, -29.8, -22.8], "optB88-vdW": [4.84, 4.84, -32.6, -23.8, -17.6], "RPBE": [3.22, 3.22, -15.3, -9.5, -5.4], "log10_prefactor": 18.8}]}, "by_thermodynamics": {"about": "Each reactant's most favourable overall reaction by itself or with the film, whatever its rate, among the calculated solids and this network's gases, by rev-vdW-DF2's free energy at 300 °C.", "RhF6": {"reaction": "Rh(s) + RhF6(g) → 2 RhF3(s)", "electronic energy, and free energy at 200, 300 and 400 °C with each gas at 1 bar, in eV": {"rev-vdW-DF2": [-3.86, -2.72, -2.49, -2.27], "r²SCAN+rVV10": [-5.12, -3.97, -3.75, -3.53], "optB88-vdW": [-4.48, -3.33, -3.11, -2.88], "RPBE": [-2.43, -1.28, -1.06, -0.84]}, "agreement": "The functionals agree on the sign at 300 °C, where they differ by up to 2.69 eV, or 103% of its mean size."}, "HCOOH": {"reaction": "HCOOH(g) → 3/4 CO2(g) + 1/4 CH4(g) + 1/2 H2O(g)", "electronic energy, and free energy at 200, 300 and 400 °C with each gas at 1 bar, in eV": {"rev-vdW-DF2": [-0.48, -0.78, -0.84, -0.9], "r²SCAN+rVV10": [-0.51, -0.81, -0.87, -0.93], "optB88-vdW": [-0.5, -0.8, -0.86, -0.92], "RPBE": [-0.62, -0.92, -0.98, -1.04]}, "agreement": "The functionals agree on the sign at 300 °C, where they differ by up to 0.14 eV, or 16% of its mean size."}}, "decomposition_in_the_gas": {"method": "Single points in Gaussian bases in our DFT code, on PBE0-D3(BJ) structures, for the single steps that a search with the learned potential OrbMol-v2 found likeliest. Saddles have transition-state theory's rates, and bonds that break without one a ceiling, from rejoining at every collision. The rates are for 10 Pa of the vapour in 100 Pa of N2, and are forward ones alone, so less is lost where the products rejoin. Surfaces, chains and routes of several steps aren't counted, and can be far faster. Against 5 measured rates of silanes' and aluminium alkyls' eliminations at high pressure, the rates were off by a mean factor of 18.1 in ωB97M-V, 19.8 in PBE0-D3(BJ) and 86.0 in r²SCAN-D4. As free-energy barriers, in ωB97M-V, 8 differences between them of over 0.2 eV (0.68 on average) were 29% off, and 100% had the right sign. So ωB97M-V missed our pass mark (tenfold, with differences under 50% off and 85% right in sign). No transition metal's rate was checked, nor the slowing at low pressure. These rates aren't in the simulation.", "RhF6": {"fastest_at_400_°C": "RhF6 → RhF5 + F", "doubts": ["The total lacks RhF6 → RhF4 + F2, which has no rate but may be faster."], "log10 of a ceiling on the calculated channels' forward rate per second at 200, 300 and 400 °C": {"ωB97M-V": [-1.2, 1.2, 2.8], "PBE0-D3(BJ)": [-3.8, -0.8, 1.2], "r²SCAN-D4": [-11.2, -6.3, -3.1], "ωB97M(2)": [-4.0, -0.9, 1.1], "CCSD(T)": [-1.9, 0.7, 2.3]}}, "HCOOH": {"fastest_at_400_°C": "HCOOH → H2O + CO", "log10 of the calculated channels' forward rate per second at 200, 300 and 400 °C": {"ωB97M-V": [-18.4, -13.1, -9.4], "PBE0-D3(BJ)": [-18.0, -12.8, -9.1], "r²SCAN-D4": [-16.7, -11.7, -8.2], "ωB97M(2)": [-18.3, -13.0, -9.3], "CCSD(T)": [-18.4, -13.1, -9.3]}}}}, "simulated_growth": {"about": "Simulated every 25 °C. Growth is the metal's atoms a nm² in the last cycle, and counts from 0.15. It's unlimited, as in chemical vapour deposition, if it's over 30 or if a dose of the precursor by itself still deposits over a quarter as much after 200 to 1,900 s of it, on the shared steps, which lack any traps or routes that this cycle's add. That deposit may then still be changing, by tenfold or more. What one reactant deposits otherwise is named at about that share, and etching is a net loss of the metal. Such rates assume an endless supply of gas. Self-limited growth needn't be saturated, since the cycle may clear the residues that stop a reactant by itself. A window is where growth is self-limited, the metal's share of the deposit is within 9 at.% of the film's, the precursor doesn't go on depositing with its residues, and no foreign solid is named. One is named only if it's favoured at the end of every dose (in unlimited growth, of the precursor's), among the elements and the incomplete set of compounds, nearly all binary, that were calculated. The face also has to hold over one atom a nm² of each of its foreign elements, even if only in whole ligands, so a solid may be favoured within a window too. Of several, the one that gains most for each of its atoms is named, though another may be more stable. Where the cycles swing, and no solid passes that test in all of them, one that passes it in over half of them is named. All four functionals put every checked deposition from a halide, a carbonyl or RuO4 too far uphill, by about half of its enthalpy's mean size, so a lack of growth, or etching, may be false even where they agree.", "doubt": "RhF4 or RhF5 leaves as fast as its vapour pressure in the model allows at 75 to 125 °C in rev-vdW-DF2; 150 to 225 °C in r²SCAN+rVV10; 125 to 200 °C in optB88-vdW. That rate is an upper bound, and the pressure can be several powers of ten off, so any etching, onset or end of growth there is unsure. At 150 °C in r²SCAN+rVV10; 150 °C in optB88-vdW the cycles don't settle, but swing, and their mean is given. Such swings need the model's uniform layer, and may not be real. Up to 400 °C the film is etched as RhF4 in only some functionals (350 to 375 °C in RPBE), so that may be their error. Up to 400 °C the film is etched as RhF5 in only some functionals (400 °C in RPBE), so that may be their error. Near or below the simulated amounts of F*, DFT's layers rebuild the face or react, so their saturation is unsure, and a real face may go on reacting.", "rev-vdW-DF2": {"outcomes": {"50 to 100 °C": "no growth of Rh, with solid RhF3 favoured", "125 °C": "self-limited growth", "150 to 275 °C": "no growth of Rh", "300 to 525 °C": "self-limited growth", "550 °C": "no growth of Rh", "575 to 650 °C": "etching"}, "°C": [100, 150, 200, 250, 300, 350, 400], "Rh in a cycle": [0, 0, 0, 0, 0.23, 0.67, 0.83], "Rh from the precursor alone": [0, 0, 0, 0, 0, 0, 0], "at_100_°C_where_the_cycles_give_no_growth": {"left_on_each_nm2": {"RhF5*": 2.8, "RhF4*": 0.9}}}, "r²SCAN+rVV10": {"outcomes": {"50 to 125 °C": "no growth of Rh, with solid RhF3 favoured", "175 to 200 °C": "self-limited growth", "225 to 325 °C": "no growth of Rh", "350 to 650 °C": "self-limited growth"}, "°C": [100, 150, 200, 250, 300, 350, 400], "Rh in a cycle": [0, 0, 0, 0.2, 0.54], "Rh from the precursor alone": [0, 0, 0, 0, 0, 0, 0], "where_the_layer_swings_from_cycle_to_cycle_so_that_the_last_ones'_mean_is_given": "150 °C"}, "optB88-vdW": {"outcomes": {"50 to 125 °C": "no growth of Rh, with solid RhF3 favoured", "150 °C": "self-limited growth, with solid RhF3 favoured", "175 °C": "self-limited growth", "200 to 250 °C": "no growth of Rh", "275 to 525 °C": "self-limited growth", "550 to 575 °C": "no growth of Rh", "600 to 650 °C": "etching"}, "°C": [100, 150, 200, 250, 300, 350, 400], "Rh in a cycle": [0, 0.2, 0, 0.028, 0.39, 0.68, 0.78], "Rh from the precursor alone": [0, 0, 0, 0, 0, 0, 0], "where_the_layer_swings_from_cycle_to_cycle_so_that_the_last_ones'_mean_is_given": "150 °C", "at_125_°C_where_the_cycles_give_no_growth": {"left_on_each_nm2": {"RhF6*": 2.3, "RhF5*": 1.6, "RhF4*": 0.23}, "most_limiting_step": "HCOOH* + F* → HCOO* + HF*, in the dose and purge of HCOOH. Its barrier on the bare face is 0.00 eV. Made ten times faster both ways, it raises the growth a few cycles later from 6.5e-08 to 1.5e-06, the most of 10 tried that pile up no residue. Over the last 20 of 200 more cycles the mean growth is 0.17 with that haste, and 6.5e-08 without."}}, "RPBE": {"outcomes": {"50 to 250 °C": "no growth of Rh", "275 to 325 °C": "self-limited growth", "350 to 650 °C": "etching"}, "°C": [100, 150, 200, 250, 300, 350, 400], "Rh in a cycle": [0, 0, 0.015, 0.087, 0.34, -1.0, -1.3], "Rh from the precursor alone": [0, 0, 0, 0, 0, -1.6, -1.9], "at_250_°C_where_the_cycles_give_no_growth": {"left_on_each_nm2": {"O*": 0.67}, "most_limiting_step": "RhF* → Rh* + F*, in the dose and purge of RhF6. Its barrier on the bare face is 0.83 eV. Made ten times faster both ways, it raises the growth a few cycles later from 0.087 to 0.33, the most of 19 tried that pile up no residue. Over the last 20 of 200 more cycles the mean growth is 0.33 with that haste, and 0.087 without. It makes a bare adatom, which real growth may not need."}}, "rev-vdW-DF2, if every adsorbate crowds every other": {"50 to 100 °C": "no growth of Rh, with solid RhF3 favoured", "125 °C": "self-limited growth", "150 to 275 °C": "no growth of Rh", "300 to 525 °C": "self-limited growth", "550 °C": "no growth of Rh", "575 to 650 °C": "etching"}, "rev-vdW-DF2, if a metal atom can join or leave the film with one halogen, as at a kink": {"50 to 100 °C": "no growth of Rh, with solid RhF3 favoured", "125 °C": "self-limited growth", "150 to 250 °C": "no growth of Rh", "275 to 350 °C": "self-limited growth", "375 to 650 °C": "etching"}}, "one_simulated_cycle": {"about": "Cycle 3 of rev-vdW-DF2's simulation at 350 °C, on each nm². Only the largest amounts are given.", "doses": [{"dose": "RhF6", "gases_given_off_less_taken_up": {"RhF6(g)": -7.1, "RhF4(g)": 5.0, "RhF5(g)": 1.4, "F2(g)": 0.51, "CO(g)": 0.4, "F(g)": 0.017}, "left_after_its_purge": {"F*": 14}}, {"dose": "HCOOH", "gases_given_off_less_taken_up": {"HCOOH(g)": -680000, "CO2(g)": 670000, "H2(g)": 670000, "H2O(g)": 5100, "CO(g)": 5100, "HF(g)": 14}, "left_after_its_purge": {"CO*": 0.4}}]}, "simulated_window_up_to_400_°C": {"rev-vdW-DF2": "125 and 300 to 400 °C", "r²SCAN+rVV10": "175 to 200 and 350 to 400 °C", "optB88-vdW": "175 and 275 to 400 °C", "RPBE": "275 to 325 °C", "agreement": "All have one, but no temperature is in all of them.", "rev-vdW-DF2, if every adsorbate crowds every other": "125 and 300 to 400 °C", "rev-vdW-DF2, if the steps whose tops weren't found have no barrier": "125 and 300 to 400 °C", "rev-vdW-DF2, if a metal atom can join or leave the film with one halogen, as at a kink": "125 and 275 to 350 °C", "caveat": "Within rev-vdW-DF2's window, a long dose of the precursor by itself favours solid RhF3. It might go on decomposing on that solid, which the model can't show, so a real window may end far lower.", "solids_within_a_cycle": "At 350 °C rev-vdW-DF2 favours solid RhF3 after RhF6, by 0.72 eV an atom. The model keeps such atoms on top, for another dose to remove, so a real film may be less pure, or that solid.", "self-limited growth, without the window's other conditions": {"rev-vdW-DF2": "125 and 300 to 400 °C", "r²SCAN+rVV10": "150 to 200 and 350 to 400 °C", "optB88-vdW": "150 to 175 and 275 to 400 °C", "RPBE": "275 to 325 °C"}}}